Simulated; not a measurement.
{"formula": "Ag7Al2", "space_group": "P-3m1", "property": "relaxed structure and formation energy", "method": {"name": "r²SCAN", "program": "dft", "known_error": "On alloys and other crystals with few anions or none in our tests, it missed measured formation enthalpies by 0.05 eV per atom and volumes by 1.5% on average. Its competing phases and elements may have used any of our builds. Put on one zero, their energies agreed within 0.13 meV per atom in nine of ten, but about one magnetic run in fifty ended in another state."}, "notes": ["A learned potential took the relaxation's first steps, and DFT finished it. No distortion of lower symmetry was looked for, except any that an order of spins or orbitals brings, so the crystal may be unstable against one.", "The hull is built from a list of measured and predicted phases of these elements, in the same method. Most of those were relaxed by a learned potential and then loosely by DFT, which in a few left the potential's cell as it was.", "In our tests the cohesive energies of 22 transition metals missed by 0.4 eV per atom on average, and a compound carries its elements' errors in proportion.", "The states at the Fermi level are averaged over about 0.1 eV.", "A label such as Ag1 counts that element's sites, in the structure's order.", "The formation energy is relative to fcc Ag and fcc Al.", "Our list of phases has no other structure of this formula, so none was compared."], "structure": {"cell": {"a": 4.556, "c": 8.397}, "sites": [["Ag", "1a", 0, 0, 0], ["Ag", "2c", 0, 0, 0.3283], ["Ag", "2d", "1/3", "2/3", 0.1166], ["Ag", "2d", "1/3", "2/3", 0.4542], ["Al", "2d", "1/3", "2/3", 0.7806]], "relaxed_in": "r²SCAN", "before_relaxation": {"source": "a calculated one from the Alexandria database", "space_group": "P-3m1", "cell": {"a": 4.597, "c": 8.516}, "sites": [["Ag", "1a", 0, 0, 0], ["Ag", "2c", 0, 0, 0.3281], ["Ag", "2d", "1/3", "2/3", 0.116], ["Ag", "2d", "1/3", "2/3", 0.4551], ["Al", "2d", "1/3", "2/3", 0.7795]]}}, "values": {"formation_energy_eV_per_atom": -0.011, "energy_above_hull_meV_per_atom": 52, "cohesive_energy_eV_per_atom": 3.04, "band_gap_eV": 0.0, "states_at_fermi_level_per_eV_per_atom": 0.27, "unenhanced_sommerfeld_coefficient_mJ_per_K2_per_mol_of_atoms": 0.65, "density_g_per_cm3": 8.9, "volume_Å3_per_atom": 16.77, "magnetic_order": "none", "dimensions_of_bonding": 3, "is_polar": false, "nearest_neighbours_Å": {"Ag–Ag": 2.74, "Ag–Al": 2.74}, "neighbours": {"Ag1": "8 Ag (2 at 2.76 and 6 at 2.81 Å) and 6 Al at 3.21 Å", "Ag2": "11 Ag at 2.76 to 3.20 Å and 3 Al at 2.78 Å", "Ag3": "4 Al (3 at 2.77 and 1 at 2.82 Å) and 10 Ag at 2.81 to 3.28 Å", "Ag4": "1 Al at 2.74 Å and 10 Ag (7 at 2.74 to 2.84 and 3 at 3.20 Å)", "Al": "14 Ag (8 at 2.74 to 2.82 and 6 at 3.21 to 3.29 Å)"}, "lowest_mixture_of_other_formulas": [{"formula": "Ag4Al", "space_group": "P2_13", "share_of_atoms": 0.556, "formation_energy_eV_per_atom": -0.062, "structure_is_by_analogy": true}, {"formula": "Ag3Al", "space_group": "R3", "share_of_atoms": 0.444, "formation_energy_eV_per_atom": -0.064, "structure_is_from": "the Materials Project"}], "energy_above_that_mixture_meV_per_atom": 52}, "notes_on_the_results": {"notes": ["The relaxed crystal is itself among the listed phases, one from Alexandria.", "No lower state came from starting with parallel spins."]}, "run_times": {"relaxation_and_ground_state": ["The learned potential PET-MAD, first guess at the structure, which DFT may not use (9 atoms): 15 s on 4 vCPUs (Intel Xeon).", "r²SCAN single point, 5 runs (9 atoms): from 5 s (75 k-points, spin-polarised) to 18 s (726 k-points) on 4 vCPUs (Intel Xeon), summing to 55 s.", "r²SCAN relaxation, 2 runs (9 atoms): 12 s (320 k-points, 6 steps) and 16 s (726 k-points, 4 steps) on 4 vCPUs (AMD EPYC 9R45).", "r²SCAN single point with band energies (9 atoms, 375 k-points, bands at 208 k-points): 24 s on 4 vCPUs (Intel Xeon Platinum 8488C).", "Together these used 8.1 vCPU-minutes."]}}